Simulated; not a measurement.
{"material": "amorphous Si₈₃Sc₉Ti₈ oxynitride with 9% N", "family": "silicate, aluminate and oxynitride glasses", "design": {"Al": 0, "Mg": 0, "Sr": 0, "La": 0, "Y": 0, "Sc": 9, "Ta": 0, "Ti": 8, "nitrogen": 9}, "nominal_atomic_percent": {"Si": 28.91, "Sc": 3.13, "Ti": 2.79, "O": 59.3, "N": 5.87}, "method": "A learned potential (a NEP fitted to r²SCAN) cooled 16 melts of about 400 atoms from 4043 K at 7 K/ps in LAMMPS. Anions were kept from pairing in the melts, and any percentage of N in the name is of the anions. The densities and neighbours are the potential's, at 300 K, over the 16 that stayed amorphous. The mean coordination counts the anions around a cation, which lie within 2.75 Å of Sc, 2.1 Å of Si and 2.55 Å of Ti, or 0.1 Å more for nitrogen. The neighbours are counted in the same way. The rest are means over small cells, which the potential quenched faster. r²SCAN in the DFT code relaxed the atoms without spin, in a cell whose volume the potential had set, and HSE06 was run on the result. A gap lies between a cell's highest filled and lowest empty levels at Γ, so tail and defect states count. The formation energy is from the elements' crystals and O₂ and N₂ molecules, with no correction. The quench is many orders of magnitude faster than any real melt's, and the glass has no hydrogen or pores, so a deposited film may be denser or lighter. This composition may crystallise, unmix or lose nitrogen when it is really melted.", "check_against_measurements": {"summary": "This method's density was compared with 56 measurements on bulk silicate, aluminate and oxynitride glasses, of which 23 were new after the potential's last refit. It was 4% low on average and 11% low at worst, in the only glass with Ta, and a change between two glasses was off by 3.7% (root mean square). Only one glass had Ti, and every one with nitrogen also had Mg, Sr, Sc, Y or La. The number density is the same quantity over the known mean mass, so it has the same errors. No deposited film was compared, and nor was any gap, formation energy or coordination number.", "properties": {"density": {"bar": "met", "least_change_taken_as_resolved": "8%"}, "number density": {"bar": "met", "least_change_taken_as_resolved": "8%"}}}, "density_g_per_cm3": {"mean": 2.43, "standard_error": 0.008}, "atoms_per_nm3": {"mean": 69.107, "standard_error": 0.242}, "mean_coordination": {"mean": 4.133, "standard_error": 0.006}, "formation_energy_ev_per_atom": {"mean": -2.789, "standard_error": 0.007}, "r2scan_gap_ev": {"mean": 2.725, "standard_error": 0.278}, "hse06_gap_ev": {"mean": 3.916, "standard_error": 0.3}, "each_glass_density_g_per_cm3": [2.394, 2.405, 2.412, 2.424, 2.394, 2.452, 2.434, 2.481, 2.384, 2.43, 2.439, 2.483, 2.397, 2.415, 2.44, 2.491], "neighbours": {"Sc": {"O": {"number": 4.338, "distance_angstrom": 2.132}, "N": {"number": 0.672, "distance_angstrom": 2.187}}, "Si": {"O": {"number": 3.521, "distance_angstrom": 1.629}, "N": {"number": 0.478, "distance_angstrom": 1.725}}, "Ti": {"O": {"number": 3.854, "distance_angstrom": 1.911}, "N": {"number": 0.685, "distance_angstrom": 1.966}}}, "small_cells": {"asked": 6, "relaxed": 6, "with_hse06": 6, "whose_relaxation_ended_early": 0, "with_crystalline_order": 0}, "run_times": ["a learned potential's quench at 7 K/ps in LAMMPS, 4 melts to a run, 4 runs (399 to 402 atoms): 4,690 to 5,491 s each on 4 vCPUs (AMD EPYC).", "a learned potential's quench of 6 small cells in LAMMPS (80 atoms): 291 s on 4 vCPUs (AMD EPYC).", "r²SCAN relaxation, 6 runs (78 to 80 atoms): 24 to 93 s each on 16 vCPUs (AMD EPYC, Intel Xeon).", "r²SCAN single point, 6 runs (78 to 80 atoms): 6 to 18 s each on 16 vCPUs (AMD EPYC, Intel Xeon).", "HSE06 single point, 6 runs (78 to 80 atoms): 13 to 29 s each on 16 vCPUs (AMD EPYC, Intel Xeon)."]}